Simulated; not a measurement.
{"formula": "NaCoRhF6", "space_group": "P312", "property": "band gap", "method": {"name": "HSE06, without phonons or spin–orbit coupling", "program": "dft", "known_error": "In our tests on 44 magnetic insulators of 3d metals, HSE06 missed the measured gap, mostly an edge of absorption, by 0.7 eV on average, and was usually too wide."}, "notes": ["HSE06's band edges were sought on its k-mesh, at points where the ground state's bands lie at or near their edges, and where its own levels pointed to a narrower gap. So a place that symmetry doesn't fix is usually taken from those bands, and is only rough.", "Excitations within a partly filled d shell can absorb light far below this gap.", "Coordinates of k are in the reciprocal axes of the conventional cell.", "The remaining notes are on the crystal's structure and ground state.", "r²SCAN+U can choose the wrong magnetic order, or give one to a crystal that really has none."], "caution": "The crystal's structure or ground state is in some doubt; see the notes after the results.", "values": {"band_gap_eV": 4.18, "gap_type": "direct", "valence_top_at": "near k = (0.66, −0.31, 0.33)", "conduction_bottom_at": "near k = (0.66, −0.31, 0.33)", "least_direct_gap_eV": 4.18, "sizes_of_the_largest_moments_within_atomic_spheres_μB": {"Co": 2.66}}, "structure": {"cell": {"a": 5.315, "c": 4.764}, "sites": [["Na", "1a", 0, 0, 0], ["Co", "1d", "1/3", "2/3", 0.5], ["Rh", "1f", "2/3", "1/3", 0.5], ["F", "6l", 0.3562, 0.0089, 0.7201]], "relaxed_in": "r²SCAN+U (U = 2.3 eV on Co)", "starting_structure": "a calculated one from the Alexandria database"}, "ground_state": {"method": "r²SCAN+U", "program": "dft", "energy_above_hull_meV_per_atom": 5, "band_gap_eV": 2.61, "magnetic_order": "ferromagnetic", "kind_of_order_is_decided_in_this_method": false}, "notes_on_the_results": {"notes": ["Both edges belong to the minority spin.", "The remaining notes are on the crystal's structure and ground state.", "The magnetic order is undecided, since the lowest states are too close to rank with confidence."]}, "run_times": {"this_property": ["HSE06 single point with band energies (9 atoms, 80 k-points, bands at 6 k-points, spin-polarised): 61 s on 16 vCPUs (Intel Xeon)."]}}